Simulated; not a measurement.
{"formula": "Pm6TcO12", "space_group": "R-3", "property": "relaxed structure and formation energy", "method": {"name": "r²SCAN", "program": "our DFT code", "known_error": "On compounds of trivalent lanthanides with 4f in the core in our tests, it missed measured volumes by 1.5% and five formation enthalpies by 0.1 eV per atom on average. Its competing phases and elements may have used any of our builds. Put on one zero, their energies agreed within 0.13 meV per atom in nine of ten, but about one magnetic run in fifty ended in another state."}, "notes": ["A learned potential took the relaxation's first steps, and DFT finished it. No distortion of lower symmetry was looked for, except any that an order of spins or orbitals brings, so the crystal may be unstable against one.", "The hull is built from a list of measured and predicted phases of these elements, in the same method. Most of those were relaxed by a learned potential and then loosely by DFT, which in a few left the potential's cell as it was.", "The density takes Tc's mass number as 98.", "The density takes Pm's mass number as 145.", "A label such as O1 counts that element's sites, in the structure's order.", "The formation energy is relative to double hcp Pm, hcp Tc and O₂ molecules.", "Our list of phases has no other structure of this formula, so none was compared.", "Pm is calculated as trivalent, with its 4f electrons held in the core, so their moment and levels are left out. Its PAW file is pslibrary's, regenerated with an added f projector that was set by agreement with VASP.", "Holding 4f in the core leaves false steps in formation energy from one lanthanide to the next. In our tests against measurement, and relative to La₂O₃, the sesquioxides in plain r²SCAN are bound too weakly by 0.4 eV for each Pr, 0.25 for Nd and 0.1 for Sm, and too strongly by up to 0.1 for Tb to Er and 0.2 for Tm. Gd's and Lu's, with 4f in the valence, are 0.15 and 0.2 too weak on that scale. The steps are smaller in alloys. The energy above the hull mostly cancels these steps. A frozen 4f shell overstates the lanthanides' contraction. In our r²SCAN tests against measured cells, insulators' volumes were typically 2% too large with Pr or Nd and 1 to 2% too small with Dy to Tm, against 0.5% too large with Y, La or Lu.", "r²SCAN can choose the wrong magnetic order, or give one to a crystal that really has none."], "caution": "Some of these results are doubtful; see the notes after them.", "values": {"formation_energy_eV_per_atom": -3.262, "energy_above_hull_meV_per_atom": 6, "band_gap_eV": 0.36, "gap_is_direct": true, "least_direct_gap_eV": 0.36, "density_g_per_cm3": 6.86, "volume_Å3_per_atom": 14.78, "magnetic_order_without_4f_moments": "ferromagnetic", "kind_of_order_is_decided_in_this_method": false, "net_moment_without_4f_moments_μB_per_formula_unit": 1.0, "dimensions_of_bonding": 3, "is_polar": false, "nearest_neighbours_Å": {"Tc–O": 1.94, "Pm–O": 2.27}, "neighbours": {"Pm": "7 O at 2.27 to 2.70 Å", "Tc": "6 O at 1.94 Å [TcO₆ octahedron, angles 86 to 94°]", "O1": "4 Pm at 2.27 to 2.35 Å", "O2": "1 Tc at 1.94 Å and 3 Pm (1 at 2.50, 1 at 2.51 and 1 at 2.70 Å)"}, "shortest_distances_of_other_pairs_Å": {"Pm–Tc": 3.66, "Pm–Pm": 3.68}, "lowest_mixture_of_other_formulas": [{"formula": "Pm2O3", "space_group": "Ia-3", "share_of_atoms": 0.421, "formation_energy_eV_per_atom": -3.675, "structure_is_from": "the Materials Project"}, {"formula": "Pm3TcO8", "space_group": "Cmc2_1", "share_of_atoms": 0.379, "formation_energy_eV_per_atom": -2.918, "structure_is_by_analogy": true}, {"formula": "Pm5Tc2O12", "space_group": "C2/m", "share_of_atoms": 0.2, "formation_energy_eV_per_atom": -3.078, "structure_is_from": "Alexandria"}], "energy_above_that_mixture_meV_per_atom": 6}, "structure": {"cell": {"a": 10.046, "c": 9.638}, "sites": [["Pm", "18f", 0.0464, 0.2572, 0.6453], ["Tc", "3a", 0, 0, 0], ["O", "18f", 0.0368, 0.2259, 0.4031], ["O", "18f", 0.0407, 0.1801, 0.8925]], "relaxed_in": "r²SCAN", "before_relaxation": {"source": "a calculated one from the Open Quantum Materials Database", "space_group": "R-3", "cell": {"a": 10.018, "c": 9.613}, "sites": [["Pm", "18f", 0.0461, 0.2573, 0.6451], ["Tc", "3a", 0, 0, 0], ["O", "18f", 0.0368, 0.2249, 0.4025], ["O", "18f", 0.0403, 0.1817, 0.8906]]}}, "notes_on_the_results": {"notes": ["Through its 7 O, Pm shares edges with 8 Pm and 1 Tc, and corners with 2 Pm and 1 Tc. Through its 6 O, Tc shares edges with 6 Pm, and corners with 6 Pm.", "Technetium and promethium have no stable isotopes, so this crystal is radioactive.", "The magnetic order is undecided, since the lowest states are too close to rank with confidence.", "The band gap is direct, at the zone-boundary point k = (0.5, 0, 0.5). Both edges of the gap belong to the majority spin. Here k is in the reciprocal axes of the conventional cell.", "Without a U, the gap in r²SCAN of a compound with moments on an open d shell can be several times too narrow."]}, "run_times": {"relaxation_and_ground_state": ["The learned potential PET-OMat, first guess at the structure, which DFT may not use (19 atoms): 13 s on 4 vCPUs (AMD EPYC).", "Our DFT code, r²SCAN single point, 2 runs (19 atoms): 17 s (81 k-points, light settings) and 29 s (54 k-points, spin-polarised) on 4 vCPUs (Intel Xeon).", "Our DFT code, r²SCAN single point, 9 runs (spin-polarised): from 7 s (19 atoms, 81 k-points, light settings) to 83 s (38 atoms, 80 k-points) on 16 vCPUs (Intel Xeon), summing to 4.3 min.", "Our DFT code, r²SCAN relaxation (19 atoms, 81 k-points, spin-polarised, 6 steps): 16 s on 16 vCPUs (Intel Xeon).", "Our DFT code, r²SCAN single point with band energies, 2 runs (19 atoms, 160 k-points, spin-polarised): 10 s (bands at 28 k-points) and 30 s (bands at 91 k-points) on 16 vCPUs.", "Together these used 88 vCPU-minutes."]}}